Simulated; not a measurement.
{"formula": "MgRh2Bi", "space_group": "Fm-3m", "property": "magnetic ordering temperature, exchange couplings and magnons", "method": {"name": "r²SCAN linear response, with a classical Monte Carlo", "program": "The DFT code and UppASD 6.0.2"}, "notes": ["The spins are turned slightly, with all the electrons free to relax, and the energy is mapped on E = −Σ J e·e over pairs of unit vectors, so a positive J favours parallel spins.", "The Curie–Weiss temperature is much rougher than an ordering temperature, and can have the wrong sign where couplings compete.", "A coupling's neighbours are the number of such pairs that an atom of its first site has, on average.", "The values leave out spin–orbit coupling.", "The remaining notes are on the crystal's structure and ground state.", "The magnetic orders were compared without spin–orbit coupling, which is strong on Rh, and can change which is lowest."], "caution": "Some of these results are doubtful; see the notes after them.", "structure": {"cell": {"a": 6.468}, "sites": [["Mg", "4a", 0, 0, 0], ["Rh", "8c", 0.25, 0.25, 0.25], ["Bi", "4b", 0.5, 0.5, 0.5]], "relaxed_in": "r²SCAN", "starting_structure": "a calculated one from the Alexandria database"}, "values": {"curie_temperature_K": 251, "mean_field_temperature_K": 336, "curie_weiss_temperature_K": 336, "model_keeps_the_order": true, "magnon_bandwidth_meV": 740, "mean_spins_with_what_they_induce_μB": {"Rh": 0.43}, "chief_couplings": [{"pair": "Rh–Rh", "distance_Å": 3.23, "neighbours": 6, "J_meV": 14.4}, {"pair": "Rh–Rh", "distance_Å": 4.57, "neighbours": 12, "J_meV": -0.31}, {"pair": "Rh–Rh", "distance_Å": 6.47, "neighbours": 6, "J_meV": 1.4}, {"pair": "Rh–Rh", "distance_Å": 7.23, "neighbours": 24, "J_meV": -0.45}, {"pair": "Rh–Rh", "distance_Å": 7.92, "neighbours": 24, "J_meV": 0.15}]}, "ground_state": {"method": "r²SCAN", "program": "dft", "energy_above_hull_meV_per_atom": 103, "magnetic_order": "ferromagnetic"}, "notes_on_the_results": {"notes": ["In this calculation it is a metal.", "All of one atom's couplings add up to: Rh +87.0 meV. The model fades them out between 12 and 24 Å, and each sum is of the faded ones, though the chief couplings are given whole.", "In the model this order is stable against every small turn, so no spiral, canting or other order lies lower.", "Moments this small change their size as they turn, which the model leaves out, so the temperatures may be wrong by a factor of two or more.", "The magnons are from linear spin-wave theory without anisotropy, and the stiffness D of ħω = Dq² is 832 meV Å². That is an exchange stiffness A of 4.3 pJ/m. But the long waves depend too much on distant couplings for that to be given as a value. The higher magnons would be broadened by the electrons' spin flips. The model holds these small moments at a fixed size, so its magnons may be far off.", "The response is on a k-mesh of 1,331 points, with a smearing of 0.1 eV.", "A metal's distant couplings converge slowly. In our test on 142 metals of up to 16 atoms, by the force theorem, a k-mesh 1.5 times as fine, with the couplings faded out by 36 Å, changed the mean-field temperature by a median 1%. It changed those stiffnesses and magnon speeds that we would give as values by a median 3%, and one in ten by over 14%, and it reversed the order's stability against small turns in 9 of the metals.", "The remaining notes are on the crystal's structure and ground state.", "DFT often gives a metal weak moments that the real one lacks, so this one's may not be real."]}, "run_times": {"this_property": ["r²SCAN single point (4 atoms, 6×6×6 k-mesh, spin-polarised, light settings): 3 s on 4 vCPUs (Intel Xeon).", "r²SCAN single point with exchange couplings (4 atoms, 11×11×11 k-mesh, spin-polarised): 2.9 min on 4 vCPUs (Intel Xeon).", "UppASD, classical Heisenberg Monte Carlo temperature scan with the model's ground state and spin waves (2 spins and 1,742 couplings per cell, supercells of some thousands of spins): 9.4 min on 4 vCPUs (Intel Xeon).", "Together these used 50 vCPU-minutes."]}}